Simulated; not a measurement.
{"formula": "CuUBr6", "space_group": "C2", "property": "band gap", "method": {"name": "HSE06, without phonons or spin–orbit coupling", "program": "dft", "known_error": "We have no test on such magnets, and in our tests on four magnetic dioxides of actinides HSE06 missed the measured gap by 0.3 eV on average."}, "notes": ["Spin–orbit coupling, which is left out, splits a partly filled f shell, and may change this gap markedly.", "Coordinates of k are in the reciprocal axes of the conventional cell.", "The remaining notes are on the crystal's structure and ground state.", "A partly filled 5f shell has several states in r²SCAN, and a calculation can end in one that is up to 0.1 eV per atom above the lowest, with another gap and another ranking of the magnetic orders.", "The ground state's moments on uranium are the spins alone, without the orbital moments that spin–orbit coupling brings. The real moments on uranium, and their order, may be quite different, or they may vanish.", "r²SCAN puts the filled 5f levels of uranium too high and the empty ones too low, so the real gap may be much wider than r²SCAN's, as it was by 1.5 to 2 eV in our tests of three dioxides.", "r²SCAN+rVV10 can choose the wrong magnetic order, or give one to a crystal that really has none."], "caution": "The crystal's structure or ground state is in some doubt; see the notes after the results.", "values": {"band_gap_eV": 1.84, "gap_type": "direct", "valence_top_at": "zone-boundary point k = (0, 0, 0.5)", "conduction_bottom_at": "zone-boundary point k = (0, 0, 0.5)", "least_direct_gap_eV": 1.84, "band_gap_with_spin_orbit_eV": null}, "structure": {"cell": {"a": 6.654, "b": 11.816, "c": 6.425, "beta": 101.52}, "sites": [["Cu", "2a", 0, 0, 0], ["U", "2b", 0, 0.0908, 0.5], ["Br", "4c", 0.2029, 0.9236, 0.7577], ["Br", "4c", 0.2123, 0.2494, 0.7404], ["Br", "4c", 0.2168, 0.5911, 0.7501]], "relaxed_in": "r²SCAN+rVV10", "starting_structure": "a guess, made by putting other elements into another crystal's structure, and relaxing or resizing it with learned potentials"}, "ground_state": {"method": "r²SCAN+rVV10", "program": "dft", "energy_above_hull_meV_per_atom": 0, "band_gap_eV": 0.85, "band_gap_with_spin_orbit_eV": 0.8, "magnetic_order": "ferromagnetic", "kind_of_order_is_decided_in_this_method": false}, "notes_on_the_results": {"notes": ["Both edges belong to the majority spin.", "HSE06 with spin–orbit coupling isn't set up here for magnets. The change that the coupling makes in r²SCAN+rVV10 would leave a gap of 1.78 eV, but what it does to this partly filled shell there needn't hold in HSE06.", "The remaining notes are on the crystal's structure and ground state.", "The crystal's relaxation moved far from the starting structure.", "The magnetic order is undecided, since the lowest states are too close to rank with confidence."]}, "run_times": {"this_property": ["HSE06 single point with band energies, 2 runs (8 atoms, 30 k-points, bands at 9 k-points, spin-polarised): 4.3 to 5.8 min each on 16 vCPUs (Intel Xeon).", "PBEsol+U single point, 2 runs (8 atoms, 12 k-points, spin-polarised): 15 to 74 s each on 4 vCPUs (Intel Xeon).", "PBEsol+U search for the lowest filling of the orbitals (8 atoms, 12 k-points, spin-polarised, light settings): 1.7 min on 4 vCPUs (Intel Xeon).", "Together these used 2.9 vCPU-hours."]}}